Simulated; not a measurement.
{"formula": "LiNpSb2O8", "space_group": "Cmmm", "property": "refractive index and optical absorption", "method": {"name": "r²SCAN by independent particles, moved to HSE06's gap, without excitons, local fields, phonons or spin–orbit coupling", "program": "dft", "known_error": "We have no test on magnets, and in our tests on 54 other crystals with direct gaps over 1.2 eV, it missed the refractive index measured below the gap by 3% on average."}, "notes": ["Spin–orbit coupling, which is left out, splits a partly filled f shell, and may change the gap and this spectrum markedly.", "The onsets share the error of HSE06's gap. We have no test on such magnets, and in our tests on four magnetic dioxides of actinides HSE06 missed the measured gap by 0.3 eV on average.", "Coordinates of k are in the reciprocal axes of the conventional cell.", "The remaining notes are on the crystal's structure and ground state.", "A partly filled 5f shell has several states in r²SCAN, and a calculation can end in one that is up to 0.1 eV per atom above the lowest, with another gap and another ranking of the magnetic orders.", "The ground state's moments on neptunium are the spins alone, without the orbital moments that spin–orbit coupling brings. The real moments on neptunium, and their order, may be quite different, or they may vanish.", "r²SCAN puts the filled 5f levels of neptunium too high and the empty ones too low, so the real gap may be much wider than r²SCAN's, as it was by 1.5 to 2 eV in our tests of three dioxides.", "r²SCAN can choose the wrong magnetic order, or give one to a crystal that really has none."], "caution": "Some of these results are doubtful; see the notes after them.", "values": {"refractive_index_at_long_wavelengths": 1.95, "electronic_permittivity": 3.81, "refractive_index_at_589_nm": 1.99, "refractive_index_at_589_nm_by_polarisation": {"along a": 2.03, "along b": 1.87, "along c": 2.07}, "birefringence_at_long_wavelengths": 0.19, "birefringence_at_589_nm": 0.199, "abbe_number": 33, "onset_of_direct_absorption_at_1_per_μm_eV": 3.45, "onset_above_band_gap_eV": 0.59, "onset_of_direct_absorption_at_10_per_μm_eV": 5.26, "direct_absorption_at_589_nm_per_μm": 0, "efficiency_of_an_ideal_solar_cell_0.5_μm_thick_by_direct_absorption_percent": 1.3}, "structure": {"cell": {"a": 6.786, "b": 7.248, "c": 6.125}, "sites": [["Li", "2a", 0, 0, 0], ["Np", "2d", 0, 0, 0.5], ["Sb", "4l", 0, 0.5, 0.2426], ["O", "4i", 0, 0.319, 0], ["O", "4j", 0, 0.3219, 0.5], ["O", "8o", 0.2076, 0, 0.2556]], "relaxed_in": "r²SCAN", "starting_structure": "a calculated one from the Alexandria database"}, "ground_state": {"method": "r²SCAN", "program": "dft", "energy_above_hull_meV_per_atom": 49, "magnetic_order": "ferromagnetic", "kind_of_order_is_decided_in_this_method": false}, "notes_on_the_results": {"notes": ["Every transition is moved up by 1.94 eV, which makes the least direct gap 3.25 eV, as in HSE06. The band gap in HSE06 is 2.86 eV, and without phonons nothing is absorbed between the two.", "The transition across r²SCAN's least direct gap, at a point near k = (0.59, 0, 0), is forbidden or nearly so: its Kane energy 2|p|²/m is under 0.01 eV. No transition at that point up to 3.0 eV higher has a mean Kane energy of 1 eV.", "Some polarisation reaches 1 per μm at 3.44 eV, and at 3.89 eV all of them do, a spread of 0.45 eV. By axis, it is first reached at 3.89 eV along a, 3.44 eV along b and 3.64 eV along c.", "Up to 10 eV, the mean ε₂, smoothed by 0.1 eV, has peaks of 0.21 at 4.1 eV, 2.7 at 6.1 eV, 3.8 at 7.9 eV and 3.5 at 8.9 eV.", "Sunlight (AM1.5G) offers 2.7 mA/cm² above the band gap of 2.86 eV, of which a film 500 nm thick on a mirror, with no reflection at its front, absorbs 0.6 by direct transitions. With only the radiative loss of a perfect absorber with that gap, a film's efficiency would be 1.3%. With so indirect a gap a real film also absorbs with a phonon's help, as silicon does, and could be far more efficient. That is as uncertain as the absorption near the edge.", "The shift exceeds the gap that it corrects, so the strength of the absorption near the edge is uncertain. Where that absorption is strong, the index is uncertain too, even at long wavelengths. In a magnet one shift for all transitions is crude, and those within an ion's own shell, which colour many such crystals, are missing. With Np, spin–orbit coupling could lower the edge by anything from almost nothing to about 1.2 eV, and no value from this spectrum is corrected for that. If p, d or f levels of Np and Sb form a band edge, spin–orbit coupling mixes them, which can brighten a weak or forbidden transition, though not one that parity forbids, and can shrink the spread between polarisations. r²SCAN misplaces the f levels of Np, so the transitions from or to them are unreliable.", "The remaining notes are on the crystal's structure and ground state.", "The magnetic order is undecided, since the states that were compared may fill their orbitals differently."]}, "run_times": {"this_property": ["HSE06 single point with band energies, 2 runs (12 atoms, 54 k-points, bands at 6 k-points, spin-polarised): 86 s to 1.8 min each on 16 vCPUs (Intel Xeon).", "PBEsol+U single point, 2 runs (12 atoms, 3×3×3 k-mesh, spin-polarised): 8 to 12 s each on 4 vCPUs (Intel Xeon).", "PBEsol+U search for the lowest filling of the orbitals (12 atoms, 3×3×3 k-mesh, spin-polarised, light settings): 23 s on 4 vCPUs (Intel Xeon).", "r²SCAN single point with independent-particle optics, 2 runs (12 atoms, 256 k-points, spin-polarised): 76 s (1 k-point for the optics, 28 empty bands) and 18 min (47 empty bands, k·p interpolation between the k-points) on 4 vCPUs (Intel Xeon).", "Together these used 2.2 vCPU-hours."]}}